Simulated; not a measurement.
{"formula": "CuTa2O6", "space_group": "P-1", "property": "phonon spectrum", "method": {"name": "harmonic phonons by finite displacements in r²SCAN", "program": "The DFT code for the forces and phonopy 4.13 for the interpolation, with our own scripts for the force constants and sums", "known_error": "In our tests of r²SCAN on magnetic insulators, mostly with a U, the highest optical frequency at Γ, without any longitudinal shift, was typically 1% from the measured one and at worst 35% (17 crystals), and the entropy, which lacks the spins' part, up to 22% too low (4)."}, "notes": ["The force constants are from frozen waves at 8 distinct wavevectors, on a superlattice that is at least 7 Å across.", "The LO–TO splitting is from Born charges and ε∞ found by perturbation theory with PBEsol+U, on the crystal as relaxed in PBEsol+U, with a U of 7 eV on Cu, so the longitudinal modes and the highest frequency are less sure than the rest.", "The optical frequencies at Γ are without the shift of the longitudinal modes.", "On a superlattice under 10 Å across the displacements may be off by 5% or more, since it has few of the long waves on which they rest.", "The sums over the modes are given whether or not the crystal survives to each temperature, and leave out anharmonicity, thermal expansion and the spins' part.", "An instability between the calculated wavevectors could be missed, as could a weak one to a uniform strain.", "The Debye temperature is that of a Debye spectrum with the same mean frequency, and can lie far from the usual one, which rests on the sound waves.", "The dispersion's lines are in the reciprocal axes of the conventional cell, and run from Γ up to the wave that doubles the primitive cell. A point with * is interpolated, which is least sure for the lowest branches, and can make a real mode imaginary. At ζ = 0 the longitudinal modes have their shift for that direction. On a superlattice under 10 Å across, a low mode with * can be off by half or more, as one was in our test of HfVGe.", "Wavevectors q are in the reciprocal axes of the conventional cell.", "The values leave out spin–orbit coupling.", "The remaining notes are on the crystal's structure and ground state.", "r²SCAN can choose the wrong magnetic order, or give one to a crystal that really has none."], "caution": "The crystal's structure or ground state is in some doubt; see the notes after the results.", "structure": {"cell": {"a": 3.85, "b": 5.157, "c": 6.447, "alpha": 67.7, "beta": 79.51, "gamma": 71}, "sites": [["Cu", "1a", 0, 0, 0], ["Ta", "2i", 0.1672, 0.2759, 0.3627], ["O", "2i", 0.0128, 0.6831, 0.2949], ["O", "2i", 0.241, 0.2029, 0.1032], ["O", "2i", 0.3141, 0.8219, 0.5727]], "relaxed_in": "r²SCAN", "starting_structure": "a calculated one from the Open Quantum Materials Database"}, "values": {"has_imaginary_modes": false, "highest_frequency_cm-1": 904, "optical_frequencies_at_gamma_cm-1": [120, 122, 135, 183, 196, 204, 242, 249, 294, 294, 302, 309, 340, 369, 430, 452, 473, 509, 553, 690, 697, 714, 829, 875], "highest_longitudinal_frequency_at_gamma_cm-1": 904, "frequencies_at_zone_boundary_cm-1": {"q = (1/2, 0, 1/2)": [32, 93, 117, 128, 136, 185, 195, 223, 226, 257, 268, 277, 288, 325, 341, 378, 388, 425, 444, 448, 476, 670, 712, 755, 765, 884, 890], "q = (0, 0, 1/2)": [40, 71, 92, 102, 108, 131, 155, 203, 234, 257, 271, 279, 284, 290, 319, 324, 379, 422, 476, 510, 550, 554, 686, 703, 721, 877, 884], "q = (1/2, 1/2, 1/2)": [50, 104, 121, 122, 165, 177, 183, 186, 236, 260, 268, 270, 284, 287, 354, 390, 410, 422, 430, 452, 474, 663, 712, 767, 778, 881, 894], "q = (0, 1/2, 0)": [59, 75, 103, 118, 120, 138, 176, 185, 209, 234, 270, 270, 286, 303, 324, 338, 388, 401, 480, 499, 503, 553, 705, 726, 806, 835, 866], "q = (1/2, 0, 0)": [68, 85, 97, 128, 144, 171, 218, 223, 233, 240, 254, 262, 295, 347, 347, 366, 385, 430, 443, 449, 452, 674, 709, 759, 776, 883, 883], "q = (0, 1/2, 1/2)": [71, 86, 96, 114, 119, 148, 161, 189, 216, 237, 262, 281, 293, 313, 329, 334, 356, 464, 473, 482, 497, 553, 703, 721, 756, 854, 896], "q = (1/2, 1/2, 0)": [73, 98, 126, 131, 148, 164, 175, 190, 219, 246, 249, 266, 317, 326, 341, 364, 405, 411, 432, 458, 482, 669, 715, 765, 780, 876, 890]}, "dispersion_cm-1": {"(ζ, 0, 0)": {"ζ = 0": [0, 0, 0, 121, 122, 135, 189, 196, 204, 242, 261, 294, 296, 309, 323, 340, 389, 432, 453, 474, 509, 682, 697, 714, 785, 830, 875], "ζ = 1/4*": [48, 56, 88, 126, 148, 176, 192, 210, 222, 240, 250, 263, 292, 321, 344, 358, 386, 435, 447, 460, 477, 673, 708, 737, 787, 848, 882], "ζ = 1/2": [68, 85, 97, 128, 144, 171, 218, 223, 233, 240, 254, 262, 295, 347, 347, 366, 385, 430, 443, 449, 452, 674, 709, 759, 776, 883, 883]}, "(0, ζ, 0)": {"ζ = 0": [0, 0, 0, 121, 122, 135, 186, 196, 211, 242, 260, 294, 302, 309, 340, 345, 370, 430, 453, 509, 514, 553, 697, 714, 810, 829, 875], "ζ = 1/4*": [39, 54, 83, 114, 124, 142, 161, 187, 222, 240, 262, 283, 296, 305, 319, 352, 386, 405, 469, 501, 511, 553, 703, 720, 808, 831, 872], "ζ = 1/2": [59, 75, 103, 118, 120, 138, 176, 185, 209, 234, 270, 270, 286, 303, 324, 338, 388, 401, 480, 499, 503, 553, 705, 726, 806, 835, 866]}, "(0, 0, ζ)": {"ζ = 0": [0, 0, 0, 121, 122, 135, 183, 196, 205, 242, 250, 294, 302, 309, 309, 340, 370, 434, 453, 509, 553, 563, 693, 697, 714, 875, 888], "ζ = 1/4*": [27, 41, 63, 113, 119, 134, 169, 194, 223, 250, 255, 288, 297, 299, 316, 332, 374, 428, 465, 509, 552, 558, 688, 702, 717, 876, 886], "ζ = 1/2": [40, 71, 92, 102, 108, 131, 155, 203, 234, 257, 271, 279, 284, 290, 319, 324, 379, 422, 476, 510, 550, 554, 686, 703, 721, 877, 884]}}, "density_of_states": {"bin_width_cm-1": 50, "percent_of_modes": [1, 8, 10, 8, 10, 11, 8, 6, 6, 8, 1, 1, 1, 2, 6, 4, 1, 7, 0]}, "mean_frequency_cm-1": 377, "mean_frequency_by_element_cm-1": {"Cu": 197, "Ta": 187, "O": 470}, "debye_temperature_of_the_mean_frequency_K": 722, "widest_gap_cm-1": 17, "branch_groups": [{"branches": 25, "range_cm-1": [0, 812], "kinetic_energy_percent": {"O": 64, "Ta": 24, "Cu": 12}}, {"branches": 2, "range_cm-1": [829, 904], "kinetic_energy_percent": {"O": 96}}], "zero_point_energy_meV_per_atom": 70.0, "vibrational_free_energy_meV_per_atom": {"50 K": 70, "100 K": 68, "200 K": 59, "298 K": 42, "600 K": -45, "1000 K": -215}, "vibrational_entropy_J_per_K_mol_atoms": {"50 K": 1.5, "100 K": 5.2, "200 K": 13.1, "298 K": 19.8, "600 K": 34.4, "1000 K": 46.5}, "isochoric_heat_capacity_J_per_K_mol_atoms": {"50 K": 3.1, "100 K": 8.0, "200 K": 14.9, "298 K": 18.6, "600 K": 22.8, "1000 K": 24.1}, "isochoric_specific_heat_at_298_K_J_per_g_K": 0.321, "mean_on_site_force_constant_N_per_m": {"Cu": 187, "Ta": 607, "O": 257}, "rms_displacement_along_one_axis_at_298_K_Å": {"Cu": 0.09, "Ta": 0.061, "O": 0.086}, "rms_displacement_along_one_axis_at_0_K_Å": {"Cu": 0.043, "Ta": 0.027, "O": 0.056}, "rms_displacement_by_axis_at_298_K_Å": {"Cu": {"a": 0.115, "b": 0.07, "c": 0.067}, "Ta": {"a": 0.055, "b": 0.059, "c": 0.066}, "O": {"a": 0.094, "b": 0.079, "c": 0.082}}}, "ground_state": {"method": "r²SCAN", "program": "dft", "energy_above_hull_meV_per_atom": 62, "magnetic_order": "antiferromagnetic"}, "notes_on_the_results": {"notes": ["The zone's boundary is listed only where a wave doubles the cell. The softest mode there has 59% of its kinetic energy on Cu and 31% on O. Cu moves furthest.", "The forces are those of its calculated antiferromagnetic order at 0 K.", "The remaining notes are on the crystal's structure and ground state.", "Another structure of this formula, one from OQMD in space group Pmmm, lies 60 meV per atom below the crystal.", "Another structure of this formula, one from the Materials Project in space group P4_2/mnm, lies 22 meV per atom below the crystal.", "A non-collinear magnetic order, of which none was calculated, is likely to be lower.", "Without a U, the gap in r²SCAN of a compound with moments on an open d shell can be several times too narrow."]}, "run_times": {"this_property": ["r²SCAN single point, 136 runs (spin-polarised): from 11 s (18 atoms, 128 k-points) to 78 s (36 atoms, 64 k-points) on 16 vCPUs, summing to 87 min.", "PBEsol+U single point, 4 runs (18 atoms, spin-polarised): from 9 s to 23 s (both of those: 40 k-points) on 4 vCPUs, summing to 61 s.", "PBEsol+U single point (18 atoms, 196 k-points, spin-polarised): 22 s on 16 vCPUs (Intel Xeon).", "PBEsol+U search for the lowest filling of the orbitals, 2 runs (18 atoms, 12 k-points, spin-polarised, light settings): 8 to 27 s each on 4 vCPUs (Intel Xeon).", "PBEsol+U relaxation (18 atoms, 40 k-points, spin-polarised, 6 steps): 8 s on 16 vCPUs (AMD EPYC).", "PBEsol+U single point with band energies, 3 runs (18 atoms, 196 k-points, spin-polarised): from 19 s (bands at 53 k-points) to 26 s (bands at 30 k-points) on 16 vCPUs (Intel Xeon), summing to 70 s.", "PBEsol+U DFPT permittivity and Born charges with their ground state (18 atoms, 80 k-points, further k-points of its own for the field's response, spin-polarised): 41 s on 16 vCPUs (Intel Xeon).", "phonopy, phonon spectrum and thermal properties from given force constants (9 atoms): 5 s on 4 vCPUs (AMD EPYC).", "phonopy, phonon density of states from given force constants (9 atoms): 3 s on 4 vCPUs (AMD EPYC).", "phonopy, phonon dispersion from given force constants (9 atoms): 2 s on 4 vCPUs (AMD EPYC).", "Together these used 24 vCPU-hours."]}}